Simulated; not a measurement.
{"formula": "KSO2Br", "space_group": "Pmmn", "property": "band gap", "method": {"name": "HSE06, without phonons or spin–orbit coupling, but for the values that name the coupling", "program": "dft", "known_error": "In our tests on 150 semiconductors to which it gave 1 to 4 eV, HSE06 missed the measured gap by 0.3 eV on average, and was up to about 1 eV too narrow in ionic ones."}, "notes": ["HSE06's band edges were sought on its k-mesh, at points where the ground state's bands lie at or near their edges, and where its own levels pointed to a narrower gap. So a place that symmetry doesn't fix is usually taken from those bands, and is only rough.", "Coordinates of k are in the reciprocal axes of the conventional cell."], "caution": "The crystal's structure or ground state is in some doubt; see the notes after the results.", "structure": {"origin_choice": 2, "cell": {"a": 5.247, "b": 5.739, "c": 7.229}, "sites": [["K", "2a", 0.25, 0.25, 0.2086], ["S", "2a", 0.25, 0.25, 0.7385], ["Br", "2b", 0.25, 0.75, 0.412], ["O", "4e", 0.25, 0.0383, 0.8522]], "relaxed_in": "r²SCAN+rVV10", "starting_structure": "a calculated one, made by putting other elements into a structure from the Materials Project or the Crystallography Open Database and relaxing it with the learned potential PET-OMat"}, "values": {"band_gap_eV": 2.68, "gap_type": "indirect, but nearly direct", "valence_top_at": "zone-boundary point k = (0.5, 0.5, 0.5)", "conduction_bottom_at": "zone-boundary point k = (0.5, 0, 0.5)", "least_direct_gap_eV": 2.7, "least_direct_gap_at": "near k = (0.47, 0.03, 0.03)", "band_gap_with_spin_orbit_eV": 2.66}, "ground_state": {"method": "r²SCAN+rVV10", "program": "dft", "energy_above_hull_meV_per_atom": 50, "band_gap_eV": 1.97, "magnetic_order": "none"}, "notes_on_the_results": {"notes": ["The gap with spin–orbit coupling is HSE06's, less the 0.02 eV that the coupling takes from the gap in r²SCAN on this structure.", "The remaining notes are on the crystal's structure and ground state.", "The crystal's relaxation moved far from the starting structure.", "The crystal's relaxation began in space group P2_1/m with 10 atoms in the primitive cell, and ended within 0.03 Å of the higher symmetry of space group Pmmn."]}, "run_times": {"this_property": ["HSE06 single point with band energies (10 atoms, 54 k-points, bands at 4 k-points): 20 s on 16 vCPUs (Intel Xeon).", "r²SCAN single point, 2 runs (10 atoms): 10 s (200 k-points) and 12 s (48 k-points) on 4 vCPUs (Intel Xeon).", "r²SCAN single point with band energies (10 atoms, 48 k-points, bands at 100 k-points): 9 s on 16 vCPUs (Intel Xeon).", "r²SCAN single point with band energies, 2 runs (10 atoms, 48 k-points): 5 s (bands at 10 k-points) and 17 s (bands at 35 k-points) on 4 vCPUs (Intel Xeon).", "r²SCAN+SOC single point with band energies (10 atoms, 48 k-points, with a search for the band edges over many further k-points): 5 s on 16 vCPUs (AMD EPYC).", "Together these used 12 vCPU-minutes.", "Of these, the runs added for a study of the band edges with spin–orbit coupling (methods run: r²SCAN, r²SCAN+SOC) used 6.7 vCPU-minutes.", "A calculation may also rest on runs that weren't added for it."]}}